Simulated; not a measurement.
{"formula": "HfCo", "space_group": "Pm-3m", "property": "relaxed structure and ground state", "method": {"name": "PBE", "program": "dft", "in_general": "The crystal is relaxed with density functional theory in a plane-wave PAW code, using PBE, a GGA functional, with spin. DFT starts from a learned potential's guess (PET-MAD or PET-OMat) where that lies near the starting structure, and from the starting structure too where the guess goes far. A few collinear magnetic orders are tried wherever a moment survives, and the relaxation keeps the starting symmetry unless such an order lowers it. All this is at 0 K, for perfectly ordered crystals, without zero-point energy, spin–orbit coupling, a Hubbard U or long-range dispersion forces."}, "caution": "Some of these results are doubtful; see the notes after them.", "values": {"volume_Å3_per_atom": 15.91, "density_g_per_cm3": 12.39, "formation_energy_eV_per_atom": -0.383, "band_gap_eV": 0.0, "magnetic_order": "ferromagnetic", "net_spin_moment_μB_per_formula_unit": 0.92, "largest_atomic_spin_moment_μB": 1.06}, "structure": {"cell": {"a": 3.169}, "sites": [["Hf", "1a", 0, 0, 0], ["Co", "1b", 0.5, 0.5, 0.5]], "relaxed_in": "PBE", "starting_structure": "a measured one from the Crystallography Open Database", "before_relaxation": {"space_group": "Pm-3m", "cell": {"a": 3.164}, "sites": [["Hf", "1a", 0, 0, 0], ["Co", "1b", 0.5, 0.5, 0.5]]}}, "measured": ["Measured at an unlisted temperature: a = 3.164 Å (Journal of the Less-Common Metals 64, 277, 1979; COD 1525530). The relaxed volume is 0.5% larger."], "notes_on_the_results": {"notes": ["Relaxed HfCo: space group Pm-3m, 2 atoms in the primitive cell, 15.91 Å³ per atom, 12.39 g/cm³", "Neighbours: Hf has 8 Co at 2.74 Å and 6 Hf at 3.17 Å. Co has 8 Hf at 2.74 Å and 6 Co at 3.17 Å.", "Formation energy: −0.383 eV per atom, from hcp Hf (space group P6_3/mmc) and ferromagnetic hcp Co (space group P6_3/mmc).", "Magnetism: undecided, since the lowest states are too close to rank with confidence. One has opposed spins and no net moment, and the results here are for another, which is ferromagnetic, with a net moment of 0.92 μB per formula unit (μ₀M = 0.336 T). The moments within atomic spheres, whose radii are about 0.4 of each atom's shortest bond and so grow with it, are Hf −0.05, Co 1.06 μB.", "This is the lowest state found from seven collinear starts. On the structure relaxed from parallel spins, rougher runs with fewer k-points give the states these energies in meV per Co, by the share of Co–Co pairs that are opposed: parallel, 0; 1/6 at 3.17 Å, +8.4; all at 3.17 Å (0.7 μB on Co), +22; half at 3.17 Å (0.7 μB on Co), +28. With each relaxed and with the full k-points, the best other state lies 2.4 meV per Co higher. The best other state turns over less often than the simplest orders do, as with two layers up and two down, or unevenly, as with one spin in four. The lowest of those simplest orders lies at +25 meV per Co with the full k-points. The list leaves out further states, from +33 up.", "Band gap (PBE): none, so it is a metal. The density of states at the Fermi level, averaged over about 0.1 eV, is 0.62 per eV per atom. Its spin polarisation is 29%, in favour of the majority spin."]}, "run_times": {"this_calculation": ["PBE single point, 9 runs: from 1 s (2 atoms, 250 k-points, spin-polarised) to 25 s (8 atoms, 512 k-points, spin-polarised, light settings) on 4 vCPUs, summing to 79 s.", "PBE single point (8 atoms, 1,728 k-points, spin-polarised): 20 s on 16 vCPUs (AMD EPYC).", "PBE relaxation, 5 runs (spin-polarised): from 8 s (4 atoms, 9×9×9 k-mesh, 4 steps) to 2.3 min (8 atoms, 288 k-points, 7 steps) on 4 vCPUs, summing to 3.6 min.", "PBE relaxation (8 atoms, 1,728 k-points, spin-polarised, 4 steps): 73 s on 16 vCPUs (AMD EPYC).", "PBE single point with band energies (2 atoms, 6,912 k-points, bands at 231 k-points, spin-polarised): 17 s on 4 vCPUs (Intel Xeon).", "Together these used 46 vCPU-minutes."]}}